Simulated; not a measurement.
{"material": "amorphous SiO₂/largely crystalline HfO₂ with an oxide layer of 50% Ge and 50% Pm", "family": "dipole layers between amorphous silica and largely crystalline hafnia", "design": {"dopant": "Pm", "codopant": "Ge", "share": 50}, "added_cations_1e14_per_cm2": {"Ge": 3.63, "Pm": 3.63}, "method": "Learned potentials made this structure. NEP89 quenched the two films, and PET-MAD relaxed them, and then, with every mass set to 25 u, melted the middle of the stack at 5000 K, held it at 3200 K for 4.5 ps, cooled it to 1400 K in 9 ps and then to 100 K, and relaxed it. r²SCAN in our DFT code at 500 eV (PAW, Γ point, dipole correction) then relaxed it for up to 12 steps, towards 0.12 eV/Å. Atoms tagged 0 stayed where the potentials put them, and those tagged 2 moved as one body. The undoped stacks' and crystalline oxides' values were calculated beforehand in our DFT code, with the same PAW files. A threshold shift is the vacuum step of a blank, which is the same stack with a layer of HfO₂, less this stack's. The learned potential is poor for open 4f shells, so it melted La in place of Pm, and only the DFT relaxation tells the two apart. There Pm is trivalent, with its 4f electrons held in the core, so their levels are left out of the gap.", "check_against_measurements": "This method missed its check: for six elements, differences between mean shifts were 0.32 V off, where 0.25 was allowed and predicting no change gives 0.44. That supports a large change's direction, and not its size. The other quantities are unchecked. No measured shift was compared for Ge. No measured shift was compared for Pm.", "limits": "There is no silicon channel, gate metal or fixed charge, and the layer was put at the interface by hand. The potentials have no explicit long-range electrostatics. PET-MAD's energies favour large dipoles more than r²SCAN's do, so it probably exaggerates differences between layers. The slab's free faces can set its gap. The melt's height is fixed by an assumed volume for each oxide, which the added thickness mostly repeats.", "note": "This is one small glass. Its step scatters from glass to glass by 0.6 to 1.2 V, depending on the layer, so only the mean of many is a prediction. A state's shares are as our DFT code divides it among the atoms, and another division would give other shares.", "caution": "Some of these results are doubtful; see the notes after them.", "zero_of_the_shifts": "The blank only adds HfO₂ to HfO₂, which should shift nothing, yet its vacuum step lies 0.26 ± 0.05 V from that of the stack with no layer, for an unknown cause. So the zero of these shifts is unsure by about that much, and those from the blank were mostly more negative than the measured ones. This layer's mean shift is negative from the blank and positive from the stack with no layer, so the calculation doesn't show which way it moves a threshold.", "threshold_shift_of_all_cells_V": {"mean": -0.233, "standard_error": 0.072, "cells": 126, "mean_from_the_stack_with_no_layer": 0.036}, "r2SCAN": {"vacuum_step_hafnia_less_silica_eV": -2.627, "slab_gap_eV": 3.446, "highest_filled_state_shares": {"O": 0.95, "Si": 0.03, "Hf": 0.01, "Pm": 0.01, "Ge": 0.01}, "lowest_empty_state_shares": {"O": 0.42, "Si": 0.0, "Hf": 0.58, "Pm": 0.0, "Ge": 0.0}, "threshold_shift_V": 0.683, "largest_force_left_eV_per_angstrom": 0.062, "dopants": {"Ge": {"effective_coordination_number": 4.37, "oxygen_bond_angstrom": 1.788, "share_of_its_oxygens_on_Si": 0.5, "share_of_its_oxygens_on_Hf": 0.25}, "Pm": {"effective_coordination_number": 5.12, "oxygen_bond_angstrom": 2.334, "share_of_its_oxygens_on_Si": 0.6, "share_of_its_oxygens_on_Hf": 0.3}}, "Si_O_Si_bridges": 40, "oxygens_on_one_Si": 16, "O_O_bonds": 0}, "structure_from_the_learned_potentials": {"cell_angstrom": [10.5, 10.5, 29.0], "elements": "O O O O O Si Si O Si Si Si Si O O O O O O Si O O O Si O Si Si O Si Si O O O O O O Si O O O O Si O O O O Si Si Si O O O Si Si Si O O O O O O O Si O O O Si O O Si Si O O Hf Hf O Hf Hf O Hf O O O O O Hf O O O O Hf O O Hf Hf Hf Hf Hf O Hf O O Hf Hf O O O O O O O O Hf O O Hf O Hf O O O O O Hf O O Hf O O O O O Hf O O O O Hf O Hf O O O Hf O O O O Pm Ge O O O Pm O O Ge Pm O Ge O O O Ge Pm O O", "tags": "1110001010101101001111000100110001011100111010110101001111011100011100002121211222111211111221211111222121112222222222212111111221222111211212221111111111111111111111", "positions_angstrom": [[7.558, 0.954, 9.503], [1.107, 8.0, 9.259], [10.167, 8.179, 15.094], [3.056, 2.138, 5.128], [9.836, 2.84, 7.421], [6.588, 8.017, 8.378], [9.344, 8.345, 11.238], [6.633, 6.939, 7.173], [2.691, 8.211, 9.11], [5.746, 5.693, 6.685], [6.875, 2.022, 10.51], [9.728, 3.36, 5.866], [9.269, 9.718, 10.348], [6.416, 1.069, 11.758], [7.892, 8.933, 8.223], [9.444, 4.609, 16.584], [4.562, 0.267, 6.295], [6.863, 2.815, 7.361], [6.659, 7.138, 11.428], [1.686, 0.949, 12.118], [4.286, 1.63, 13.067], [6.443, 7.301, 9.821], [1.737, 2.535, 5.962], [1.404, 1.349, 7.038], [3.181, 6.99, 6.541], [0.378, 6.602, 9.645], [0.522, 5.616, 8.37], [4.098, 9.515, 7.162], [0.566, 4.863, 12.099], [5.476, 9.884, 13.759], [2.936, 9.624, 8.314], [5.341, 8.984, 8.051], [10.031, 4.957, 5.992], [0.694, 3.366, 11.478], [1.696, 6.51, 6.14], [1.385, 2.084, 10.862], [1.045, 5.821, 10.89], [2.981, 8.282, 13.188], [3.284, 7.019, 8.176], [5.412, 4.876, 8.047], [2.704, 3.903, 16.341], [0.592, 1.629, 9.546], [7.862, 8.111, 11.897], [1.871, 3.975, 6.73], [3.365, 7.941, 10.523], [6.883, 3.196, 5.766], [8.997, 9.258, 15.371], [3.358, 1.083, 11.836], [3.531, 8.483, 6.039], [7.536, 8.631, 15.175], [0.426, 2.668, 5.006], [3.907, 8.52, 11.921], [5.512, 3.273, 8.161], [0.095, 1.511, 7.993], [9.422, 7.084, 10.144], [5.291, 7.673, 12.174], [0.018, 8.444, 12.294], [3.97, 10.133, 11.506], [6.562, 4.777, 5.637], [3.031, 2.155, 10.638], [1.361, 2.972, 15.995], [8.508, 10.222, 9.023], [9.449, 0.382, 7.896], [4.343, 6.039, 5.961], [8.344, 2.953, 5.158], [5.75, 0.862, 13.207], [5.644, 2.691, 9.664], [6.797, 5.648, 12.054], [0.892, 5.282, 6.832], [4.426, 1.811, 5.919], [4.299, 2.592, 7.342], [5.72, 2.302, 5.071], [7.335, 1.792, 23.564], [0.321, 2.665, 19.928], [2.082, 0.649, 23.983], [0.206, 7.996, 19.849], [3.834, 1.799, 23.564], [7.277, 9.376, 18.473], [8.976, 0.12, 18.583], [2.079, 5.902, 23.991], [0.331, 3.052, 21.985], [9.082, 8.342, 23.933], [5.004, 7.65, 15.431], [8.871, 2.188, 15.96], [3.751, 2.714, 19.725], [5.586, 0.648, 23.987], [7.379, 4.009, 18.354], [5.441, 4.132, 20.091], [0.046, 1.619, 17.978], [7.272, 2.686, 19.883], [3.938, 1.405, 18.097], [0.329, 5.578, 22.177], [3.83, 7.052, 23.561], [2.154, 0.231, 17.915], [9.082, 9.71, 22.455], [5.784, 5.493, 18.508], [7.381, 8.002, 19.886], [5.498, 1.6, 20.087], [9.079, 5.357, 18.649], [2.049, 5.423, 16.465], [9.08, 5.9, 23.994], [0.331, 1.795, 23.564], [5.583, 9.713, 22.458], [2.027, 1.576, 19.877], [5.582, 5.904, 23.991], [3.601, 9.395, 18.631], [5.572, 10.364, 16.533], [2.135, 4.25, 20.314], [7.334, 0.327, 22.166], [5.581, 3.091, 23.938], [9.083, 3.087, 23.947], [2.081, 9.716, 22.455], [2.078, 8.343, 23.927], [0.331, 8.304, 21.974], [7.332, 7.049, 23.563], [0.331, 0.33, 22.169], [9.081, 4.459, 22.472], [7.341, 3.05, 21.985], [5.578, 8.345, 23.933], [1.946, 10.332, 16.088], [3.832, 8.304, 21.975], [9.072, 1.609, 20.102], [2.025, 5.537, 18.632], [2.063, 7.212, 20.096], [0.632, 9.666, 18.857], [5.526, 0.092, 18.585], [0.267, 6.622, 18.29], [7.336, 8.299, 21.977], [3.831, 5.577, 22.178], [9.498, 5.193, 12.602], [3.835, 0.33, 22.171], [5.582, 4.465, 22.469], [2.084, 3.09, 23.939], [0.376, 4.037, 18.446], [9.073, 4.157, 20.326], [6.817, 1.48, 14.309], [0.33, 7.051, 23.561], [9.076, 6.825, 20.168], [3.999, 7.894, 19.889], [9.08, 0.644, 23.985], [9.055, 9.381, 20.307], [7.334, 5.576, 22.177], [2.079, 4.463, 22.468], [3.834, 3.052, 21.982], [9.253, 9.954, 16.768], [7.255, 1.38, 18.26], [5.557, 9.372, 20.332], [1.289, 9.602, 13.892], [7.946, 4.219, 12.616], [7.708, 3.271, 11.108], [3.916, 3.666, 15.343], [1.443, 5.118, 13.417], [5.023, 5.745, 14.358], [5.72, 6.85, 20.131], [3.883, 6.375, 18.494], [8.632, 1.602, 14.312], [0.096, 5.929, 15.007], [6.979, 4.224, 14.14], [5.842, 9.136, 15.34], [7.471, 6.597, 18.281], [9.12, 2.772, 13.202], [5.696, 5.086, 16.577], [10.288, 3.009, 16.823], [6.353, 2.97, 16.22], [9.278, 10.476, 14.212], [3.175, 3.813, 17.969]]}, "structure_after_r2SCAN": {"cell_angstrom": [10.5, 10.5, 29.0], "elements": "O O O O O Si Si O Si Si Si Si O O O O O O Si O O O Si O Si Si O Si Si O O O O O O Si O O O O Si O O O O Si Si Si O O O Si Si Si O O O O O O O Si O O O Si O O Si Si O O Hf Hf O Hf Hf O Hf O O O O O Hf O O O O Hf O O Hf Hf Hf Hf Hf O Hf O O Hf Hf O O O O O O O O Hf O O Hf O Hf O O O O O Hf O O Hf O O O O O Hf O O O O Hf O Hf O O O Hf O O O O Pm Ge O O O Pm O O Ge Pm O Ge O O O Ge Pm O O", "tags": "1110001010101101001111000100110001011100111010110101001111011100011100002121211222111211111221211111222121112222222222212111111221222111211212221111111111111111111111", "positions_angstrom": [[7.541, 0.923, 9.504], [1.08, 8.012, 9.235], [10.099, 8.322, 15.045], [3.056, 2.138, 5.128], [9.836, 2.84, 7.421], [6.588, 8.017, 8.378], [9.288, 8.304, 11.218], [6.633, 6.939, 7.173], [2.667, 8.214, 9.094], [5.746, 5.693, 6.685], [6.894, 2.07, 10.436], [9.728, 3.36, 5.866], [9.264, 9.696, 10.355], [6.5, 1.278, 11.803], [7.892, 8.933, 8.223], [9.088, 4.736, 16.279], [4.562, 0.267, 6.295], [6.863, 2.815, 7.361], [6.582, 7.163, 11.392], [1.717, 0.901, 12.034], [4.254, 1.643, 13.019], [6.389, 7.313, 9.802], [1.737, 2.535, 5.962], [1.404, 1.349, 7.038], [3.181, 6.99, 6.541], [0.359, 6.612, 9.62], [0.522, 5.616, 8.37], [4.098, 9.515, 7.162], [0.557, 4.903, 12.066], [5.58, 9.911, 13.563], [2.936, 9.624, 8.314], [5.341, 8.984, 8.051], [10.031, 4.957, 5.992], [0.755, 3.376, 11.551], [1.696, 6.51, 6.14], [1.395, 2.11, 10.848], [1.048, 5.824, 10.843], [2.959, 8.674, 13.109], [3.284, 7.019, 8.176], [5.412, 4.876, 8.047], [2.458, 4.265, 15.996], [0.566, 1.666, 9.554], [7.801, 8.102, 11.877], [1.871, 3.975, 6.73], [3.31, 7.989, 10.527], [6.883, 3.196, 5.766], [8.874, 9.348, 15.227], [3.391, 1.096, 11.745], [3.531, 8.483, 6.039], [7.445, 8.631, 15.114], [0.426, 2.668, 5.006], [3.915, 8.668, 11.851], [5.512, 3.273, 8.161], [0.095, 1.511, 7.993], [9.388, 7.063, 10.113], [5.212, 7.683, 12.148], [-0.071, 8.312, 12.312], [4.117, 10.23, 11.299], [6.562, 4.777, 5.637], [3.026, 2.21, 10.602], [1.215, 3.192, 15.736], [8.512, 10.213, 9.021], [9.449, 0.382, 7.896], [4.343, 6.039, 5.961], [8.344, 2.953, 5.158], [5.74, 0.952, 13.18], [5.594, 2.65, 9.646], [6.712, 5.656, 11.947], [0.892, 5.282, 6.832], [4.426, 1.811, 5.919], [4.299, 2.592, 7.342], [5.72, 2.302, 5.071], [7.016, 2.067, 23.268], [0.053, 2.945, 19.652], [1.764, 0.924, 23.687], [-0.096, 8.247, 19.571], [3.516, 2.074, 23.268], [7.007, 9.672, 18.221], [8.694, 0.382, 18.334], [1.761, 6.177, 23.695], [0.013, 3.327, 21.689], [8.764, 8.617, 23.637], [4.897, 7.632, 15.203], [8.923, 2.298, 15.653], [3.461, 2.974, 19.394], [5.268, 0.923, 23.691], [7.141, 4.292, 18.167], [5.13, 4.392, 19.785], [-0.13, 1.855, 17.75], [6.952, 2.916, 19.61], [3.61, 1.653, 17.8], [0.011, 5.852, 21.881], [3.511, 7.327, 23.265], [1.829, 0.5, 17.63], [8.764, 9.985, 22.159], [5.459, 5.732, 18.172], [7.055, 8.258, 19.59], [5.202, 1.854, 19.777], [8.784, 5.641, 18.403], [1.637, 5.693, 16.218], [8.761, 6.175, 23.698], [0.013, 2.07, 23.268], [5.265, 9.988, 22.162], [1.759, 1.862, 19.665], [5.263, 6.179, 23.695], [3.271, 9.672, 18.389], [5.247, 10.314, 16.306], [1.813, 4.52, 20.007], [7.016, 0.602, 21.87], [5.263, 3.366, 23.642], [8.764, 3.362, 23.651], [1.763, 9.991, 22.159], [1.76, 8.618, 23.631], [0.013, 8.578, 21.678], [7.014, 7.324, 23.267], [0.013, 0.605, 21.873], [8.763, 4.734, 22.176], [7.023, 3.325, 21.689], [5.26, 8.62, 23.637], [1.625, 10.524, 15.838], [3.514, 8.579, 21.679], [8.774, 1.893, 19.812], [1.735, 5.82, 18.332], [1.762, 7.455, 19.81], [0.351, 9.936, 18.653], [5.199, 0.325, 18.244], [-0.049, 6.872, 18.031], [7.018, 8.574, 21.681], [3.512, 5.852, 21.882], [9.454, 5.196, 12.502], [3.517, 0.605, 21.875], [5.264, 4.74, 22.173], [1.765, 3.365, 23.643], [0.09, 4.289, 18.129], [8.846, 4.446, 20.061], [6.734, 1.557, 14.36], [0.012, 7.326, 23.265], [8.751, 7.095, 19.901], [3.688, 8.15, 19.592], [8.762, 0.918, 23.689], [8.751, 9.641, 20.037], [7.015, 5.851, 21.881], [1.761, 4.738, 22.172], [3.515, 3.327, 21.686], [9.039, 10.179, 16.56], [6.977, 1.673, 17.912], [5.249, 9.627, 20.027], [1.123, 9.68, 13.731], [7.918, 4.236, 12.399], [7.714, 3.415, 10.826], [3.583, 4.189, 14.899], [1.315, 5.298, 13.405], [5.026, 5.75, 14.099], [5.405, 7.1, 19.827], [3.588, 6.671, 18.159], [8.531, 1.609, 14.082], [-0.208, 6.128, 14.746], [7.017, 4.288, 13.953], [5.724, 9.112, 15.151], [7.158, 6.852, 17.988], [8.969, 2.682, 12.867], [5.558, 5.175, 16.294], [10.172, 3.246, 16.568], [6.798, 3.355, 16.029], [9.138, 10.474, 13.985], [2.948, 4.14, 17.632]]}, "notes_on_the_results": {"known_limit": "Where our DFT code holds a lanthanide's 4f shell in the core, it uses pslibrary's PAW files with an added f projector. That projector was set by agreement with VASP, so a repeat in VASP isn't wholly independent. "}, "run_times": ["melt and quench of 2 cells with the learned potential PET-MAD, 64 runs (166 atoms): 2,229 to 7,440 s each on 4 vCPUs (AMD EPYC, Intel Xeon).", "r²SCAN relaxation in our DFT code, 127 runs (166 atoms): 146 to 2,264 s each on 16 vCPUs (AMD EPYC, Intel Xeon).", "HSE06 single point in our DFT code, 4 runs (166 atoms): 524 to 1,050 s each on 16 vCPUs (AMD EPYC, Intel Xeon)."]}